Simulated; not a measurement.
{"formula": "Gd(OH)3", "space_group": "P6_3/m", "property": "band gap and magnetic moments under pressure", "method": {"name": "r²SCAN, from cells of slightly less and more volume with the shape and atoms relaxed, at 0 K", "program": "dft", "known_error": "In our tests of r²SCAN on nine mostly stiff crystals without moments, the gap's dE/d ln V was on average 1.0 eV from the measured one and its dE/dP 7 meV per GPa, though a soft crystal's error per GPa can be many times that, and those tests say nothing of a magnet's slopes."}, "notes": ["The remaining notes are on the crystal's structure and ground state.", "The gap in r²SCAN is typically 20 to 30% too narrow, by our tests.", "r²SCAN can choose the wrong magnetic order, or give one to a crystal that really has none."], "values": {"gap_slope_with_pressure_meV_per_GPa": 33.9, "gap_slope_with_log_volume_eV": -2.6, "least_direct_gap_slope_with_log_volume_eV": -2.6, "log_moment_slope_with_log_volume": 0.01, "hydrostatic_bulk_modulus_GPa": 76.7}, "structure": {"cell": {"a": 6.339, "c": 3.609}, "sites": [["Gd", "2c", "1/3", "2/3", 0.25], ["O", "6h", 0.3943, 0.311, 0.25], ["H", "6h", 0.276, 0.1399, 0.25]], "relaxed_in": "r²SCAN", "starting_structure": "a measured one from the Crystallography Open Database"}, "ground_state": {"method": "r²SCAN", "program": "dft", "energy_above_hull_meV_per_atom": 0, "band_gap_eV": 4.31, "magnetic_order": "antiferromagnetic"}, "notes_on_the_results": {"notes": ["With 2% less and more volume (steps of 0.02 in ln V), and the shape and atoms relaxed, in the same magnetic order, the pressure changes by +1.60 and −1.47 GPa, which is a bulk modulus of 76.7 GPa. Each 1% of volume changes a by 0.43% and c by 0.15%.", "The r²SCAN gap changes by +54 meV when squeezed and by −50 meV when stretched, so dE/d ln V is −2.60 eV and dE/dP is 33.9 meV per GPa.", "The gap stays direct, so the least direct gap has nearly the same slope.", "The integral of the spin density's size, which is 1.01 μB per atom, changes by −0.02% when squeezed and by +0.02% when stretched, so d ln m/d ln V is 0.01."]}, "run_times": {"this_property": ["r²SCAN relaxation in a fixed cell, 5 runs (28 atoms, 180 k-points, spin-polarised): from 11 s (1 step) to 32 s (5 steps) on 16 vCPUs, summing to 1.8 min.", "r²SCAN single point with band energies, 3 runs (28 atoms, 180 k-points, spin-polarised): from 11 s (bands at 37 k-points) to 18 s (bands at 34 k-points) on 16 vCPUs (AMD EPYC), summing to 46 s.", "Together these used 42 vCPU-minutes."]}}